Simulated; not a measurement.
{"formula": "Li2IBr", "space_group": "P3m1", "property": "relaxed structure and formation energy", "method": {"name": "r²SCAN+rVV10", "program": "dft"}, "notes": ["A learned potential took the relaxation's first steps, and DFT finished it. No distortion of lower symmetry was looked for, except any that an order of spins or orbitals brings, so the crystal may be unstable against one.", "The values with spin–orbit coupling rest on a further run, with no atom moved. All the others leave it out.", "The hull is built from a list of measured and predicted phases of these elements, in the same method. Most of those were relaxed by a learned potential and then loosely by DFT, which in a few left the potential's cell as it was.", "A label such as Li1 counts that element's sites, in the structure's order.", "The formation energy is relative to bcc Li, solid I₂ and solid Br₂.", "Our list of phases has no other structure of this formula, so none was compared.", "The relaxed crystal is itself among the listed phases, one from the Materials Project.", "The gap of a halide in r²SCAN+rVV10 is typically 25 to 35% too narrow, by our tests.", "With spin–orbit coupling a gap in r²SCAN+rVV10 is usually too narrow, so it needn't be nearer the real one than the gap without."], "values": {"formation_energy_eV_per_atom": -1.531, "energy_above_hull_meV_per_atom": 19, "cohesive_energy_eV_per_atom": 3.08, "band_gap_eV": 4.66, "gap_is_direct": true, "least_direct_gap_eV": 4.66, "density_g_per_cm3": 3.25, "volume_Å3_per_atom": 28.2, "magnetic_order": "none", "formation_energy_with_spin_orbit_eV_per_atom": -1.522, "band_gap_with_spin_orbit_eV": 4.33, "least_direct_gap_with_spin_orbit_eV": 4.33, "dimensions_of_bonding": 3, "is_polar": true, "nearest_neighbours_Å": {"Li–Br": 2.5, "Li–I": 2.7}, "neighbours": {"Li1": "3 Br at 2.58 Å and 1 I at 2.78 Å [LiBr₃I tetrahedron, angles 105 to 114°]", "Li2": "1 Br at 2.50 Å and 3 I at 2.70 Å [LiBrI₃ tetrahedron, angles 106 to 112°]", "I": "4 Li (3 at 2.70 and 1 at 2.78 Å)", "Br": "4 Li (1 at 2.50 and 3 at 2.58 Å)"}, "lowest_mixture_of_other_formulas": [{"formula": "LiBr", "space_group": "Fm-3m", "share_of_atoms": 0.5, "formation_energy_eV_per_atom": -1.736, "structure_is_from": "the Materials Project"}, {"formula": "LiI", "space_group": "Fm-3m", "share_of_atoms": 0.5, "formation_energy_eV_per_atom": -1.365, "structure_is_from": "the Materials Project"}], "energy_above_that_mixture_meV_per_atom": 19}, "structure": {"cell": {"a": 4.325, "c": 6.963}, "sites": [["Li", "1a", 0, 0, 0], ["Li", "1b", "1/3", "2/3", 0.4524], ["I", "1a", 0, 0, 0.6005], ["Br", "1b", "1/3", "2/3", 0.0937]], "relaxed_in": "r²SCAN+rVV10", "before_relaxation": {"source": "a calculated one from the Materials Project", "space_group": "P3m1", "cell": {"a": 4.34, "c": 7.008}, "sites": [["Li", "1a", 0, 0, 0], ["Li", "1b", "1/3", "2/3", 0.4543], ["I", "1a", 0, 0, 0.6018], ["Br", "1b", "1/3", "2/3", 0.0966]]}}, "notes_on_the_results": {"notes": ["Through its 1 I and 3 Br, Li1 shares corners with 12 Li (Li–Br/I–Li 105 to 114°). Through its 3 I and 1 Br, Li2 shares corners with 12 Li (Li–Br/I–Li 105 to 112°).", "No moments survive from a start with parallel spins.", "The band gap is direct, at Γ."], "on_the_method": {"known_error": "On compounds with a large volume per atom in our tests, it missed measured formation enthalpies by 0.06 eV per atom and volumes by 1.7% on average. Its competing phases and elements may have used any of our builds. Put on one zero, their energies agreed within 0.13 meV per atom in nine of ten, but about one magnetic run in fifty ended in another state."}}, "run_times": {"relaxation_and_ground_state": ["r²SCAN+rVV10 single point, 3 runs (4 atoms): from 5 s (75 k-points) to 10 s (450 k-points) on 4 vCPUs (Intel Xeon), summing to 25 s.", "r²SCAN+rVV10 relaxation (4 atoms, 108 k-points, 5 steps): 10 s on 4 vCPUs (Intel Xeon).", "r²SCAN+rVV10 single point with band energies, 2 runs (4 atoms, 108 k-points): 6 s (bands at 3 k-points) and 9 s (bands at 69 k-points) on 4 vCPUs (Intel Xeon).", "r²SCAN+rVV10+SOC single point with band energies (4 atoms, 75 k-points, bands at 8 k-points): 7 s on 4 vCPUs (Intel Xeon).", "r²SCAN+rVV10+SOC single point with band energies (4 atoms, 75 k-points, with a search for the band edges over many further k-points): 6 s on 16 vCPUs (Intel Xeon).", "Together these used 5.4 vCPU-minutes."]}}